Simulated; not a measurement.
{"formula": "K2TeCl6", "space_group": "P2_1/c", "property": "phonon spectrum", "method": {"name": "harmonic phonons by finite displacements in r²SCAN+rVV10", "program": "The DFT code for the forces and phonopy 4.13 for the dynamical matrices, with our own scripts for the force constants, their interpolation and the sums", "known_error": "In our tests of r²SCAN on insulators without moments, the highest optical frequency at Γ, without any longitudinal shift, was typically 1.3% from the measured one (91 crystals) and the entropy at 298 K 1.2% (62), with nine in ten within about 6 and 4%, but one soft polar mode was 30% too low. Those tests had phonopy's usual interpolation, and not this one, which hasn't been tested against measurement. It's least sure for the softest sound waves, which it can make too stiff or too soft, and so for the displacements, above all in layers, chains or molecules."}, "notes": ["The force constants are from frozen waves at 8 distinct wavevectors, on a superlattice that is at least 13 Å across.", "The LO–TO splitting is from Born charges and ε∞ found by perturbation theory with r²SCAN.", "The optical frequencies at Γ are without the shift of the longitudinal modes.", "The sums over the modes are given whether or not the crystal survives to each temperature, and leave out anharmonicity and thermal expansion.", "An instability between the calculated wavevectors could be missed, as could a weak one to a uniform strain.", "The Debye temperature is that of a Debye spectrum with the same mean frequency, and can lie far from the usual one, which rests on the sound waves.", "Wavevectors q are in the reciprocal axes of the conventional cell.", "The values leave out spin–orbit coupling.", "The remaining notes are on the crystal's structure and ground state.", "The gap of a halide in r²SCAN+rVV10 is typically 25 to 35% too narrow, by our tests.", "With spin–orbit coupling a gap in r²SCAN+rVV10 is usually too narrow, so it needn't be nearer the real one than the gap without."], "values": {"has_imaginary_modes": false, "highest_frequency_cm-1": 299, "optical_frequencies_at_gamma_cm-1": [37, 46, 50, 57, 59, 64, 66, 70, 70, 79, 80, 82, 87, 87, 92, 93, 94, 96, 100, 101, 104, 106, 114, 114, 115, 120, 122, 123, 125, 133, 136, 140, 140, 141, 145, 146, 146, 152, 160, 231, 236, 238, 240, 240, 242, 243, 245, 255, 260, 279, 284], "highest_longitudinal_frequency_at_gamma_cm-1": 299, "frequencies_at_zone_boundary_cm-1": {"q = (1/2, 0, 0)": [19, 27, 34, 36, 42, 51, 52, 54, 59, 70, 70, 71, 76, 76, 81, 83, 85, 89, 90, 97, 98, 103, 104, 104, 107, 108, 113, 118, 119, 121, 126, 128, 134, 139, 140, 141, 142, 145, 145, 148, 155, 159, 217, 225, 229, 234, 242, 243, 246, 246, 281, 282, 293, 293], "q = (0, 1/2, 1/2)": [23, 23, 32, 32, 39, 39, 58, 58, 58, 58, 70, 70, 74, 74, 83, 83, 91, 91, 93, 93, 100, 100, 104, 104, 112, 112, 119, 119, 119, 119, 127, 127, 135, 135, 140, 140, 144, 144, 146, 146, 157, 157, 222, 222, 228, 228, 242, 242, 246, 246, 282, 282, 296, 296], "q = (0, 0, 1/2)": [27, 27, 29, 29, 45, 45, 57, 57, 64, 64, 71, 71, 76, 76, 86, 86, 88, 88, 93, 93, 102, 102, 103, 103, 106, 106, 116, 116, 121, 121, 128, 128, 136, 136, 139, 139, 144, 144, 147, 147, 156, 156, 236, 236, 239, 239, 242, 242, 244, 244, 281, 281, 285, 285], "q = (1/2, 0, 1/2)": [29, 29, 38, 38, 43, 43, 49, 49, 63, 63, 70, 70, 76, 76, 86, 86, 88, 88, 92, 92, 103, 103, 105, 105, 107, 107, 117, 117, 122, 122, 127, 127, 134, 134, 139, 139, 144, 144, 147, 147, 154, 154, 225, 225, 242, 242, 244, 244, 251, 251, 279, 279, 283, 283], "q = (0, 1/2, 0)": [29, 29, 34, 34, 40, 40, 52, 52, 58, 58, 66, 66, 73, 73, 88, 88, 90, 90, 92, 92, 102, 102, 104, 104, 113, 113, 118, 118, 122, 122, 127, 127, 134, 134, 136, 136, 141, 141, 148, 148, 157, 157, 225, 225, 241, 241, 243, 243, 251, 251, 281, 281, 284, 284], "q = (1/2, 1/2, 1/2)": [29, 29, 38, 38, 45, 45, 47, 47, 60, 60, 65, 65, 67, 67, 77, 77, 92, 92, 93, 93, 105, 105, 109, 109, 114, 114, 117, 117, 124, 124, 125, 125, 132, 132, 136, 136, 145, 145, 149, 149, 155, 155, 239, 239, 244, 244, 250, 250, 252, 252, 260, 260, 281, 281], "q = (1/2, 1/2, 0)": [32, 32, 38, 38, 42, 42, 46, 46, 51, 51, 64, 64, 73, 73, 81, 81, 90, 90, 96, 96, 105, 105, 108, 108, 115, 115, 118, 118, 122, 122, 124, 124, 135, 135, 136, 136, 142, 142, 147, 147, 153, 153, 234, 234, 244, 244, 251, 251, 254, 254, 265, 265, 281, 281]}, "dispersion_cm-1": {"(ζ, 0, 0)": {"ζ = 0": [0, 0, 0, 37, 46, 50, 57, 59, 64, 66, 70, 70, 79, 80, 82, 87, 88, 92, 94, 96, 99, 100, 103, 104, 106, 114, 114, 116, 120, 122, 123, 125, 134, 136, 140, 140, 141, 145, 146, 152, 153, 160, 236, 238, 239, 240, 240, 243, 243, 255, 260, 279, 284, 294], "ζ = 1/4*": [17, 26, 34, 35, 40, 48, 56, 58, 64, 65, 68, 73, 75, 76, 79, 83, 89, 91, 93, 97, 101, 102, 103, 105, 108, 109, 115, 115, 120, 123, 128, 128, 135, 136, 138, 139, 140, 146, 146, 147, 157, 157, 228, 231, 235, 240, 242, 243, 245, 247, 278, 280, 283, 293], "ζ = 1/2": [19, 27, 34, 36, 42, 51, 52, 54, 59, 70, 70, 71, 76, 76, 81, 83, 85, 89, 90, 97, 98, 103, 104, 104, 107, 108, 113, 118, 119, 121, 126, 128, 134, 139, 140, 141, 142, 145, 145, 148, 155, 159, 217, 225, 229, 234, 242, 243, 246, 246, 281, 282, 293, 293]}, "(0, ζ, 0)": {"ζ = 0": [0, 0, 0, 38, 46, 50, 57, 59, 64, 66, 70, 71, 79, 81, 82, 87, 87, 92, 93, 94, 96, 101, 103, 106, 108, 114, 114, 115, 120, 122, 124, 125, 133, 136, 140, 140, 145, 146, 146, 147, 152, 160, 231, 238, 240, 240, 242, 243, 245, 255, 260, 279, 284, 295], "ζ = 1/4*": [18, 21, 24, 36, 40, 49, 55, 56, 59, 61, 65, 70, 78, 81, 85, 86, 90, 90, 91, 94, 96, 102, 104, 105, 110, 115, 117, 118, 120, 122, 126, 126, 133, 134, 139, 140, 142, 142, 146, 148, 154, 159, 227, 232, 238, 241, 243, 244, 245, 257, 268, 279, 284, 292], "ζ = 1/2": [29, 29, 34, 34, 40, 40, 52, 52, 58, 58, 66, 66, 73, 73, 88, 88, 90, 90, 92, 92, 102, 102, 104, 104, 113, 113, 118, 118, 122, 122, 127, 127, 134, 134, 136, 136, 141, 141, 148, 148, 157, 157, 225, 225, 241, 241, 243, 243, 251, 251, 281, 281, 284, 284]}, "(0, 0, ζ)": {"ζ = 0": [0, 0, 0, 37, 46, 50, 57, 59, 64, 66, 70, 70, 79, 80, 82, 87, 88, 92, 94, 96, 99, 100, 103, 104, 106, 114, 114, 115, 122, 122, 123, 125, 136, 136, 140, 140, 141, 145, 146, 150, 152, 160, 231, 236, 238, 240, 240, 243, 244, 255, 260, 279, 284, 299], "ζ = 1/4*": [15, 16, 24, 35, 39, 56, 57, 59, 59, 67, 70, 71, 75, 81, 82, 87, 88, 92, 92, 95, 100, 100, 103, 104, 107, 109, 115, 116, 120, 123, 126, 126, 135, 137, 139, 140, 141, 146, 146, 149, 153, 159, 233, 237, 239, 240, 241, 242, 244, 249, 271, 280, 283, 295], "ζ = 1/2": [27, 27, 29, 29, 45, 45, 57, 57, 64, 64, 71, 71, 76, 76, 86, 86, 88, 88, 93, 93, 102, 102, 103, 103, 106, 106, 116, 116, 121, 121, 128, 128, 136, 136, 139, 139, 144, 144, 147, 147, 156, 156, 236, 236, 239, 239, 242, 242, 244, 244, 281, 281, 285, 285]}}, "density_of_states": {"bin_width_cm-1": 20, "percent_of_modes": [1, 7, 9, 9, 12, 14, 14, 12, 0, 0, 0, 6, 8, 2, 5]}, "mean_frequency_cm-1": 132, "mean_frequency_by_element_cm-1": {"K": 97, "Te": 142, "Cl": 142}, "debye_temperature_of_the_mean_frequency_K": 252, "widest_gap_cm-1": 57, "branch_groups": [{"branches": 42, "range_cm-1": [0, 160], "kinetic_energy_percent": {"Cl": 63, "K": 28}}, {"branches": 12, "range_cm-1": [217, 299], "kinetic_energy_percent": {"Cl": 78, "Te": 21}}], "zero_point_energy_meV_per_atom": 24.5, "vibrational_free_energy_meV_per_atom": {"50 K": 23, "100 K": 17, "200 K": -9, "298 K": -47, "600 K": -205, "1000 K": -475}, "vibrational_entropy_J_per_K_mol_atoms": {"50 K": 7.2, "100 K": 17.4, "200 K": 31.9, "298 K": 41.2, "600 K": 58.3, "1000 K": 70.9}, "isochoric_heat_capacity_J_per_K_mol_atoms": {"50 K": 11.0, "100 K": 18.3, "200 K": 22.8, "298 K": 23.9, "600 K": 24.7, "1000 K": 24.8}, "isochoric_specific_heat_at_298_K_J_per_g_K": 0.514, "mean_on_site_force_constant_N_per_m": {"K": 25, "Te": 221, "Cl": 54}, "rms_displacement_along_one_axis_at_298_K_Å": {"K": 0.207, "Te": 0.147, "Cl": 0.189}, "rms_displacement_along_one_axis_at_0_K_Å": {"K": 0.075, "Te": 0.043, "Cl": 0.07}, "rms_displacement_by_axis_at_298_K_Å": {"K": {"a": 0.214, "b": 0.21, "c": 0.206}, "Te": {"a": 0.147, "b": 0.152, "c": 0.148}, "Cl": {"a": 0.191, "b": 0.193, "c": 0.187}}}, "measured": ["Measured on K2TeCl6 (phase not stated): highest zone-centre phonon 301 cm⁻¹ (Raman-active A1g Te-Cl stretch, IR and Raman)."], "structure": {"cell": {"a": 6.997, "b": 7.328, "c": 12.099, "beta": 124.46}, "sites": [["K", "4e", 0.2713, 0.0683, 0.7505], ["Te", "2a", 0, 0, 0], ["Cl", "4e", 0.1769, 0.0079, 0.2507], ["Cl", "4e", 0.229, 0.7095, 0.0335], ["Cl", "4e", 0.3353, 0.1957, 0.0387]], "relaxed_in": "r²SCAN+rVV10", "starting_structure": "a calculated one from the Materials Cloud three-dimensional crystals database, as copied in the data set Massive Atomic Diversity"}, "ground_state": {"method": "r²SCAN+rVV10", "program": "dft", "energy_above_hull_meV_per_atom": 0, "magnetic_order": "none"}, "notes_on_the_results": {"notes": ["For the interpolation, each force constant, apart from the dipoles' part, which is summed by Ewald's method, is shared among its pair's periodic images, with weights that fall as the seventh power of their distance, and the shares are then adjusted to meet Born and Huang's conditions of rotational invariance and zero stress. That leaves the modes at the superlattice's own wavevectors as they were calculated.", "The zone's boundary is listed only where a wave doubles the cell. The softest mode there has 47% of its kinetic energy on Cl, 31% on Te and 21% on K, and moves the atoms mostly along c.", "The dispersion's lines are in the reciprocal axes of the conventional cell, and run from Γ up to the wave that doubles the primitive cell. A point with * is interpolated, which is least sure for the lowest branches, and can make a real mode imaginary, or an imaginary one real. At ζ = 0 the longitudinal modes have their shift for that direction."]}, "run_times": {"this_property": ["r²SCAN+rVV10 single point (18 atoms, 32 k-points): 29 s on 4 vCPUs (AMD EPYC).", "r²SCAN+rVV10 single point, 131 runs: from 10 s (18 atoms, 32 k-points) to 25 s (36 atoms, 16 k-points) on 16 vCPUs (AMD EPYC), summing to 38 min.", "r²SCAN DFPT permittivity and Born charges with their ground state (18 atoms, 24 k-points, further k-points of its own for the field's response): 19 s on 16 vCPUs (AMD EPYC).", "phonopy, phonon spectrum and thermal properties from given force constants (18 atoms): 4 s on 4 vCPUs (AMD EPYC).", "phonopy, phonon spectrum and thermal properties from given force constants (18 atoms): 25 s on 1 vCPU (Intel Xeon).", "phonopy, phonon density of states from given force constants (18 atoms): 6 s on 1 vCPU (Intel Xeon).", "phonopy, phonon dispersion from given force constants (18 atoms): 1 s on 1 vCPU (Intel Xeon).", "Together these used 10 vCPU-hours."]}}